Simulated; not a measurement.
{"formula": "Tl2TbBiS4", "space_group": "P2/m", "property": "refractive index and optical absorption", "method": {"name": "r²SCAN+rVV10 by independent particles, moved to HSE06's gap, without excitons, local fields, phonons or spin–orbit coupling", "program": "Our DFT code (and our DFT code for the ground state's spin–orbit coupling)", "known_error": "In our test on PbTe, whose gap spin–orbit coupling nearly closes, this method falsely made it a solar cell of 28% efficiency."}, "notes": ["The remaining notes are on the crystal's structure and ground state.", "Tb is calculated as trivalent, with its 4f electrons held in the core, so their moment and levels are left out. Its PAW file is pslibrary's, regenerated with an added f projector that was set by agreement with VASP.", "The ground state's two gaps alone don't show whether spin–orbit coupling has inverted the bands.", "Without spin–orbit coupling, the gap in r²SCAN+rVV10 of a compound of Pb, Bi or Po can be far wider than the real one, as it is in PbTe and Bi₂Te₃.", "With spin–orbit coupling a gap in r²SCAN+rVV10 is usually too narrow, unless the bands are inverted, so it needn't be nearer the real one than the gap without."], "caution": "Some of these results are doubtful; see the notes after them.", "values": {"refractive_index_at_long_wavelengths": 3.04, "electronic_permittivity": 9.26, "refractive_index_at_589_nm": 3.59, "refractive_index_at_589_nm_by_polarisation": {"at 13° from a": 3.48, "along b": 3.59, "at 31° from c": 3.7}, "birefringence_at_long_wavelengths": 0.08, "birefringence_at_589_nm": 0.216, "abbe_number": null, "onset_of_direct_absorption_at_1_per_μm_eV": 1.94, "onset_above_band_gap_eV": 0.64, "onset_of_direct_absorption_at_10_per_μm_eV": 2.66, "direct_absorption_at_589_nm_per_μm": 2.7, "efficiency_of_an_ideal_solar_cell_0.5_μm_thick_by_direct_absorption_percent": 15.5}, "structure": {"cell": {"a": 7.043, "b": 4.044, "c": 7.76, "beta": 107.43}, "sites": [["Tl", "1a", 0, 0, 0], ["Tl", "1e", 0.5, 0.5, 0], ["Tb", "1f", 0, 0.5, 0.5], ["Bi", "1g", 0.5, 0, 0.5], ["S", "2m", 0.2284, 0, 0.7034], ["S", "2n", 0.2571, 0.5, 0.2918]], "relaxed_in": "r²SCAN+rVV10", "starting_structure": "a calculated one from the Alexandria database"}, "ground_state": {"method": "r²SCAN+rVV10", "program": "Our DFT code, and our DFT code for spin–orbit coupling", "energy_above_hull_meV_per_atom": 0, "magnetic_order_without_4f_moments": "none"}, "notes_on_the_results": {"notes": ["Spin–orbit coupling takes much of r²SCAN+rVV10's gap, so this spectrum, which lacks it, may be far from the real one.", "Every transition is moved up by 0.25 eV, which makes the least direct gap 1.74 eV, as in HSE06. The band gap in HSE06 is 1.30 eV, and without phonons nothing is absorbed between the two.", "The transition across r²SCAN+rVV10's least direct gap, at Γ, is allowed: its Kane energy 2|p|²/m is 1.20 eV, as a mean over polarisations.", "Some polarisation reaches 1 per μm at 1.81 eV, and at 2.10 eV all of them do, a spread of 0.29 eV. The first polarisation lies nearly perpendicular to the bc plane and the last at 20° from c, 77° apart.", "Up to 9 eV, the mean ε₂, smoothed by 0.1 eV, has a peak of 16 at 3.9 eV.", "Light of 589 nm lies above the direct gap, so the index there is the real part of a complex one, which we haven't tested and which can change fast with the wavelength. The mean index rises by 0.3323 from 656 to 486 nm, for an Abbe number of 7.8, which doesn't count, since the crystal absorbs at or near those wavelengths.", "The mean indices, the absorption, its onsets and the efficiency are from n and k averaged over the three principal polarisations, whose permittivities are the eigenvalues of the complex tensor. The electronic permittivity is the mean of those eigenvalues in the static limit, and so needn't be the mean index squared. At 589 nm the three polarisations have indices of 3.50, 3.59 and 3.69, and coefficients 4πk/λ of 1.9, 3.7 and 2.4 per μm. The onsets that are given for single polarisations are for linear ones, which needn't be these. Where the polarisations differ much, a real film or powder can be far from their mean, depending on its grains' size and orientation.", "Sunlight (AM1.5G) offers 35.8 mA/cm² above the band gap of 1.30 eV, of which a film 500 nm thick on a mirror, with no reflection at its front, absorbs 17.1 by direct transitions. With only the radiative loss of a perfect absorber with that gap, a film's efficiency would be 15.5%. With so indirect a gap a real film also absorbs with a phonon's help, as silicon does, and could be far more efficient.", "With Tl and Bi, spin–orbit coupling could lower the edge by anything from almost nothing to about 1.2 eV, and no value from this spectrum is corrected for that. If p, d or f levels of Tl and Bi form a band edge, spin–orbit coupling mixes them, which can shrink the spread between polarisations. The 4f electrons of Tb are held in the core, so every transition from or to them is missing, and the real crystal can absorb light below these onsets.", "Spin–orbit coupling, which is left out, may take much of so narrow a gap or invert it, which would make this spectrum's edge false.", "The onsets share the error of HSE06's gap. We have no test on a narrow gap among heavy atoms with 4f electrons in the core, and in our tests on 56 compounds of Tl, Pb or Bi, HSE06 without spin–orbit coupling missed the measured gap by 0.5 eV on average, and was usually too wide.", "The remaining notes are on the crystal's structure and ground state.", "The earlier builds can't add it with PAW files that hold 4f electrons in the core. The two runs' gaps are 0.52 eV with the coupling and 0.97 eV without it. The gap with the coupling is given as it stands, so its difference from the ground state's own gap includes the change of PAW data."]}, "run_times": {"this_property": ["Our DFT code, HSE06 single point with band energies (8 atoms, 72 k-points, bands at 3 k-points): 66 s on 16 vCPUs (Intel Xeon).", "Our DFT code, r²SCAN+rVV10 single point with independent-particle optics (8 atoms, 80 k-points, 82 bands, k·p interpolation between the k-points): 42 s on 4 vCPUs (Intel Xeon).", "Our DFT code, r²SCAN+rVV10 single point with independent-particle optics (8 atoms, 80 k-points, 1 k-point for the optics, 18 empty bands): 22 s on 4 vCPUs (Intel Xeon).", "Together these used 22 vCPU-minutes."]}}